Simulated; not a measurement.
{"formula": "C19H15NOS2", "space_group": "P2_1", "property": "relaxed structure and formation energy", "method": {"name": "r²SCAN+rVV10", "program": "dft", "known_error": "On molecular and organic crystals with hydrogen in our tests, none with a Hubbard U, it put 14 formation energies 0.1 eV per atom below their measured enthalpies, and made volumes 5% too small, on average. Its competing phases and elements may have used any of our builds. Put on one zero, their energies agreed within 0.13 meV per atom in nine of ten, but about one magnetic run in fifty ended in another state."}, "notes": ["The hull is built from a list of measured and predicted phases of these elements, in the same method. Most of those were relaxed by a learned potential and then loosely by DFT, which in a few left the potential's cell as it was.", "The formation energy leaves out zero-point energy, which matters with so much hydrogen, and in our tests those of compounds rich in N–H bonds lay 0.06 to 0.19 eV per atom below their measured enthalpies.", "The cohesive energy is relative to free atoms, and not to free molecules.", "An organic compound can lie far above the hull and still keep, since its bonds change only over high barriers.", "The groups are judged by their atoms' distances, and leave out bonds to metals.", "A label such as C1 counts that element's sites, in the structure's order.", "The formation energy is relative to graphite, H₂ molecules, O₂ molecules, N₂ molecules and orthorhombic S₈.", "Our list of phases has no other structure of this formula, so none was compared.", "In a crystal of molecules, the gap in r²SCAN+rVV10 was typically 35 to 45% narrower than by G₀W₀ in our tests."], "structure": {"cell": {"a": 8.339, "b": 8.166, "c": 11.984, "beta": 109.04}, "sites": [["C", "2a", 0.0209, 0, 0.1192], ["C", "2a", 0.0342, 0.0575, 0.2444], ["C", "2a", 0.0422, 0.7284, 0.756], ["C", "2a", 0.0478, 0.4207, 0.7116], ["C", "2a", 0.084, 0.4012, 0.6078], ["C", "2a", 0.0859, 0.2963, 0.7959], ["C", "2a", 0.1592, 0.2551, 0.5901], ["C", "2a", 0.1574, 0.1496, 0.7793], ["C", "2a", 0.1931, 0.1309, 0.6743], ["C", "2a", 0.227, 0.7337, 0.8263], ["C", "2a", 0.299, 0.789, 0.9398], ["C", "2a", 0.3191, 0.8589, 0.3401], ["C", "2a", 0.3166, 0.7644, 0.4367], ["C", "2a", 0.3584, 0.7865, 0.2469], ["C", "2a", 0.3496, 0.5975, 0.438], ["C", "2a", 0.3878, 0.619, 0.2474], ["C", "2a", 0.3828, 0.5245, 0.3428], ["C", "2a", 0.4578, 0.2203, 0.1029], ["C", "2a", 0.4786, 0.7817, 0.9804], ["H", "2a", 0.0256, 0.3154, 0.2061], ["H", "2a", 0.0203, 0.7658, 0.6646], ["H", "2a", 0.0548, 0.4974, 0.5415], ["H", "2a", 0.0524, 0.2721, 0.9646], ["H", "2a", 0.1939, 0.2372, 0.5114], ["H", "2a", 0.1876, 0.0551, 0.8462], ["H", "2a", 0.2231, 0.8381, 0.99], ["H", "2a", 0.2518, 0.0183, 0.6591], ["H", "2a", 0.2871, 0.8216, 0.5092], ["H", "2a", 0.3647, 0.8626, 0.1745], ["H", "2a", 0.3485, 0.5241, 0.5132], ["H", "2a", 0.3277, 0.1976, 0.0971], ["H", "2a", 0.4068, 0.3939, 0.3436], ["H", "2a", 0.4162, 0.5627, 0.1739], ["H", "2a", 0.442, 0.3206, 0.9328], ["O", "2a", 0.0648, 0.0765, 0.0459], ["N", "2a", 0.0441, 0.3467, 0.8946], ["S", "2a", 0.2643, 0.0698, 0.3321], ["S", "2a", 0.3828, 0.6707, 0.7699]], "relaxed_in": "r²SCAN+rVV10", "before_relaxation": {"source": "a measured one from the Crystallography Open Database", "space_group": "P2_1", "cell": {"a": 8.524, "b": 8.219, "c": 12.254, "beta": 108.19}, "sites": [["C", "2a", 0.0183, 0, 0.1192], ["C", "2a", 0.0302, 0.0581, 0.2415], ["C", "2a", 0.0466, 0.7272, 0.7616], ["C", "2a", 0.0514, 0.4232, 0.7147], ["C", "2a", 0.085, 0.4057, 0.6121], ["C", "2a", 0.0909, 0.3011, 0.7961], ["C", "2a", 0.1602, 0.2628, 0.5946], ["C", "2a", 0.1634, 0.1585, 0.7785], ["C", "2a", 0.197, 0.1412, 0.6761], ["C", "2a", 0.2261, 0.7325, 0.8288], ["C", "2a", 0.2962, 0.7855, 0.9378], ["C", "2a", 0.31, 0.8653, 0.3372], ["C", "2a", 0.312, 0.7781, 0.434], ["C", "2a", 0.3474, 0.7902, 0.2484], ["C", "2a", 0.349, 0.614, 0.4395], ["C", "2a", 0.3804, 0.6259, 0.2529], ["C", "2a", 0.3805, 0.5381, 0.3486], ["C", "2a", 0.4681, 0.2222, 0.1054], ["C", "2a", 0.4705, 0.7793, 0.9743], ["H", "2a", 0.009, 0.3038, 0.205], ["H", "2a", 0.034, 0.7638, 0.688], ["H", "2a", 0.0581, 0.487, 0.5566], ["H", "2a", 0.0625, 0.2898, 0.953], ["H", "2a", 0.1862, 0.2488, 0.527], ["H", "2a", 0.1889, 0.0767, 0.8337], ["H", "2a", 0.2356, 0.8225, 0.9842], ["H", "2a", 0.2454, 0.0455, 0.6617], ["H", "2a", 0.2887, 0.8292, 0.4949], ["H", "2a", 0.3503, 0.8505, 0.1849], ["H", "2a", 0.3525, 0.5548, 0.5049], ["H", "2a", 0.356, 0.2102, 0.0954], ["H", "2a", 0.402, 0.427, 0.3518], ["H", "2a", 0.4025, 0.5746, 0.1917], ["H", "2a", 0.4641, 0.3119, 0.9531], ["O", "2a", 0.0632, 0.0734, 0.0479], ["N", "2a", 0.0481, 0.3492, 0.8929], ["S", "2a", 0.2516, 0.075, 0.3257], ["S", "2a", 0.3786, 0.6739, 0.7716]]}}, "values": {"formation_energy_eV_per_atom": -0.036, "energy_above_hull_meV_per_atom": 183, "cohesive_energy_eV_per_atom": 5.18, "band_gap_eV": 3.25, "gap_is_direct": false, "least_direct_gap_eV": 3.29, "density_g_per_cm3": 1.45, "volume_Å3_per_atom": 10.15, "magnetic_order": "none", "covalent_groups_of_non_metals_per_formula_unit": {"C19H15NOS2": 1}, "dimensions_of_bonding": 0, "is_polar": true, "nearest_neighbours_Å": {"H–N": 1.02, "C–H": 1.08, "C–O": 1.23, "C–C": 1.37, "C–S": 1.71}, "neighbours": {"C1": "1 O at 1.23 Å, 1 N at 1.35 Å (O–C–N 126°) and 1 C at 1.54 Å", "C2": "3 C (1 at 1.49, 1 at 1.53 and 1 at 1.54 Å) and 1 S at 1.87 Å", "C3": "2 H at 1.09 and 1.10 Å (107° apart) and 2 C at 1.50 and 1.53 Å (C–C–C 112°)", "C4": "3 C (1 at 1.38, 1 at 1.39 and 1 at 1.49 Å)", "C5, C7, C8, C9, C11, C13, C14, C15, C16, C17 and C19": "1 H at 1.08 to 1.09 Å and 2 C at 1.37 to 1.42 Å (C–C–C 112 to 121°)", "C6": "2 C at 1.38 and 1.39 Å and 1 N at 1.40 Å", "C10 and C12": "2 C at 1.37 to 1.50 Å (120 to 127° apart) and 1 S at 1.73 to 1.78 Å", "C18": "1 H at 1.08 Å, 1 C at 1.37 Å and 1 S at 1.71 Å (C–C–S 111°)", "H1, H2, H3, H5, H6, H7, H8, H9, H10, H11, H12, H13, H14 and H15": "1 C at 1.08 to 1.10 Å", "H4": "1 N at 1.02 Å, facing 1 O at 1.86 Å (N–H···O 157°)", "O": "1 C at 1.23 Å", "N": "1 H at 1.02 Å and 2 C at 1.35 and 1.40 Å (C–N–C 112°)", "S1 and S2": "2 C at 1.71 to 1.87 Å (93 to 100° apart)"}, "lowest_mixture_of_other_formulas": [{"formula": "C", "share_of_atoms": 0.441}, {"formula": "CH4", "space_group": "I-43m", "share_of_atoms": 0.296, "formation_energy_eV_per_atom": -0.258, "structure_is_from": "the Materials Project"}, {"formula": "(NH4)2S5", "space_group": "P2_1/c", "share_of_atoms": 0.148, "formation_energy_eV_per_atom": -0.3, "structure_is_from": "the Materials Project"}, {"formula": "H2O", "space_group": "R-3", "share_of_atoms": 0.079, "formation_energy_eV_per_atom": -1.067, "structure_is_from": "the Materials Project"}, {"formula": "(NH4)2S", "space_group": "Fm-3m", "share_of_atoms": 0.036, "formation_energy_eV_per_atom": -0.377, "structure_is_from": "OQMD"}], "energy_above_that_mixture_meV_per_atom": 183}, "measured": ["Measured at 293 K: a = 8.524 Å, b = 8.219 Å, c = 12.254 Å and β = 108.19° (Cai et al., Organic letters, 2012; COD 1507716). The relaxed volume is 5.4% smaller. In the measured cell, the relaxed fractional coordinates put every atom but H within 0.12 Å of its measured place, and every H within 0.29 Å. A measured place of H is often rough, above all where it was found with X-rays, which hardly see H and put it too near the atom that it is bonded to."], "notes_on_the_results": {"notes": ["DFT reaches this structure both by itself and after a learned potential has taken the relaxation's first steps. No distortion of lower symmetry was looked for, except any that an order of spins or orbitals brings, so the crystal may be unstable against one.", "Its volume ends 5% smaller than in the measured structure from which it began. The calculation leaves out thermal and zero-point expansion.", "The strongest bonds, judged by their lengths, form separate C₁₉H₁₅ONS₂ groups, and the shortest contact between those is H–O at 1.86 Å. Between atoms other than H it is O–N at 2.83 Å.", "No moments survive from a start with parallel spins.", "The band gap is indirect, from Γ to the zone-boundary point k = (0.5, 0, −0.5). The least direct gap lies at a point near k = (0.33, 0, −0.17). Here k is in the reciprocal axes of the conventional cell."]}, "run_times": {"relaxation_and_ground_state": ["The learned potential PET-MAD, first guess at the structure, which DFT may not use (76 atoms): 68 s on 4 vCPUs (AMD EPYC).", "r²SCAN+rVV10 single point, 2 runs (76 atoms, 12 k-points, spin-polarised): 22 to 23 s each on 16 vCPUs (AMD EPYC).", "r²SCAN+rVV10 relaxation, 5 runs (76 atoms): from 15 s (12 k-points, 2 steps) to 52 s (12 k-points, 13 steps) on 16 vCPUs (AMD EPYC), summing to 3.2 min.", "r²SCAN+rVV10 single point with band energies, 3 runs (76 atoms, 12 k-points): from 20 s (bands at 11 k-points) to 74 s (bands at 60 k-points) on 16 vCPUs (AMD EPYC), summing to 2.4 min.", "Together these used 1.8 vCPU-hours."]}}